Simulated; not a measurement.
{"formula": "MgHfCo4", "space_group": "F-43m", "property": "optical response and colour of a metal", "method": {"name": "r²SCAN", "program": "dft", "known_error": "In our tests on 21 metals, its reflectance near 633 nm missed the measured one by 4 percentage points in the median, but by 19 to 28 in copper, TiN and AuAl₂, and in an earlier test by 38 in VN."}, "notes": ["The spectrum is that of independent particles, without local fields or spin–orbit coupling. The free electrons' damping isn't calculated, but taken as 0.1 eV. The transitions between bands are smeared by 0.1 eV, and their lifetimes, which would smooth peaks and dips, are left out.", "A reflectance is a flat surface's at normal incidence, and the colour is that of its mirror reflection in daylight. They and ε are means over polarisations. The film is free-standing and has that mean ε, and the sunlight is AM1.5G. The sphere is far smaller than the wavelength, and a value for a range is a mean over photon energy.", "These are the figures of the magnetic order that is given, and can change much with that order. The plasma energy and colour can be far off if the moments are false.", "The lowest plasmon is taken as the first energy at which ε₁ rises through zero with an ε₂ under 2, or under 5 if that zero is sharp. The strongest peak of energy loss can lie far higher. Over 8 eV ε₁ often grazes zero, so the plasmon can be many eV wide, and another zero could have counted. Its energy hasn't been tested against measurement.", "The remaining notes are on the crystal's structure and ground state.", "r²SCAN puts the magnetic metals Cr, Fe and Co too low in energy beside many of their compounds, so one that has been made can seem unstable, most of all where that element is among its competing phases.", "r²SCAN can give a metal moments that are too large, or that the real one lacks, and can choose the wrong order."], "structure": {"cell": {"a": 6.836}, "sites": [["Mg", "4a", 0, 0, 0], ["Hf", "4c", 0.25, 0.25, 0.25], ["Co", "16e", 0.6245, 0.6245, 0.6245]], "relaxed_in": "r²SCAN", "starting_structure": "a calculated one from the Open Quantum Materials Database"}, "values": {"unscreened_plasma_energy_of_free_electrons_eV": 3.94, "lowest_plasmon_eV": 8.73, "interband_onset_eV": null, "reflectance_percent": {"450 nm": 54, "550 nm": 56, "633 nm": 62, "650 nm": 62}, "permittivity_at_633_nm": {"ε1": -7.1, "ε2": 22}, "interband_ε2": {"0.5 eV": 65, "0.75 eV": 77, "1 eV": 56, "1.25 eV": 48, "1.5 eV": 26, "2 eV": 21, "3 eV": 16, "5 eV": 8.2}, "plasmonic_quality_−ε1/ε2_at_633_nm": 0.32, "colour_CIELAB": {"L*": 80, "a*": 4, "b*": 4, "C*": 5}, "sunlight_absorbed_by_an_opaque_piece_percent": 36, "daylight_through_a_10_nm_film_percent": 24, "absorption_of_a_small_sphere_in_water_um2_per_um3": {"400 to 700 nm": 15, "700 to 1350 nm": 4.1}, "mean_interband_ε2_from_800_to_2500_nm": 56}, "ground_state": {"method": "r²SCAN", "program": "dft", "energy_above_hull_meV_per_atom": 10, "magnetic_order": "ferromagnetic"}, "notes_on_the_results": {"notes": ["The mean ε₁ first rises through zero at 0.49 eV, but with an ε₂ of 76 that is too damped to count as a plasmon. The lowest zero that is sharp, or has little loss, is the plasmon at 8.73 eV.", "Up to 8 eV, the mean ε₂ of the transitions between bands has a local peak of 82 at 0.7 eV. It is already over 1 at 0.3 eV, the lowest energy that is looked at, so no onset is given. A clear window, in which it stays under 1 just above the plasmon, is looked for only where the plasmon lies under 5 eV.", "The absorption of a small sphere of it in water has no strong, clear peak between 0.5 and 5 eV, but rises to 65 μm² per μm³ by 5 eV. The sphere's plasmon needs ε₁ near −3.5 and a small ε₂."]}, "run_times": {"this_property": ["r²SCAN single point with independent-particle optics (6 atoms, 10×10×10 k-mesh, 106 bands, k·p interpolation between the k-points, spin-polarised): 81 s on 4 vCPUs (AMD EPYC)."]}}